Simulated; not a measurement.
{"formula": "CuNbO3", "space_group": "C2/m", "property": "point defect", "of": {"defect": "interstitial H"}, "method": {"name": "HSE06 supercell at one k-point, with the atoms held where r²SCAN left them after a search in PBEsol, and corrected for its size", "program": "VASP 6.6.1, with our DFT code for the band gap and the permittivities, and pydefect 0.10.1 for the correction", "known_error": "This sort of defect wasn't checked systematically, but donors' levels deeper than 0.1 eV were 0.3 eV from measured ones on average, and anion vacancies' 0.5 eV."}, "notes": ["Charges from +1 to −1 were calculated, in a supercell of 80 atoms whose images lie 10.9 Å apart. There, at one mean-value k-point, away from Γ, VASP relaxed twelve defect structures with PBEsol, and then, with r²SCAN, the best at each charge that the defect held. A relaxation stops, often at its first step in the second functional, once it is predicted to gain under 4 meV more in the first or 8 meV in the second, and that gain is counted. One that runs out of steps may have up to 50 meV left. The size correction (after Kumagai and Oba) uses a static permittivity of 10 to 26 by axis.", "Only its likeliest places were calculated, so a lower one may have been missed. Only the nearest neighbours are listed, so longer bonds may be left out.", "The remaining notes are on the crystal's structure and ground state.", "r²SCAN binds monovalent Cu in oxides too weakly against divalent Cu and the metal, by about 0.1 eV for each Cu atom in our test against measurement. So it makes Cu₂O unstable against CuO and Cu, though the real one is stable.", "r²SCAN puts Cu's and Ag's filled d levels too high, so such a compound's gap is typically 0.8 to 1.5 eV too narrow, and can close."], "caution": "Some of these results are doubtful; see the notes after them.", "values": {"host_band_gap_eV": 2.21, "stable_charges": [1, 0], "transition_levels": [{"charges": "+1/0", "above_valence_band_eV": 1.63, "below_conduction_band_eV": 0.58}]}, "structure": {"cell": {"a": 9.545, "b": 8.549, "c": 6.746, "beta": 90.47}, "sites": [["Cu", "4g", 0, 0.1536, 0], ["Cu", "4i", 0.2184, 0, 0.2057], ["Nb", "4h", 0, 0.2015, 0.5], ["Nb", "4i", 0.2519, 0, 0.7297], ["O", "4i", 0.1287, 0, 0.4435], ["O", "4i", 0.3161, 0, 0.9803], ["O", "8j", 0.0956, 0.1636, 0.761], ["O", "8j", 0.131, 0.3381, 0.3913]], "relaxed_in": "r²SCAN", "starting_structure": "a measured one from the Crystallography Open Database"}, "ground_state": {"method": "r²SCAN", "program": "our DFT code", "energy_above_hull_meV_per_atom": 32, "magnetic_order": "none"}, "notes_on_the_results": {"notes": ["VASP then ran HSE06 on four of the defect's structures and on the perfect cell, with the atoms held. Those are the states that were stable in r²SCAN or might become so, and the hybrid hasn't tested any other charge. The valence-band top is the perfect cell's highest level, moved by r²SCAN's step from its k-point to the true top, and the gap of 2.2 eV is HSE06's by our DFT code.", "As the Fermi level rises through the gap, the defect's charge goes from +1 to 0. (+1/0) lies 1.63 eV above the valence-band top and 0.58 eV below the conduction-band bottom. No negative state was found to be stable in the gap (though the crossing (0/−1) lies only 0.31 eV inside the conduction band).", "Counting from the valence-band top, the study from r²SCAN's energies, in the same gap, has (+1/0) at 1.74 eV.", "At a charge of +1, it has 1 O at 0.99 Å. At a charge of 0, with one unpaired electron and 56% of the atoms' spin on one Nb, it has 1 O at 0.98 Å.", "At a charge of 0, HSE06 leaves a force of 0.8 eV/Å, net of any in the perfect cell, on an atom, so that state might gain up to some tenths of an eV by relaxing."]}, "run_times": {"this_property": ["Our DFT code, r²SCAN single point (20 atoms, 36 k-points): 9 s on 4 vCPUs (AMD EPYC).", "Our DFT code, HSE06 single point with band energies (20 atoms, 75 k-points, bands at 5 k-points): 4.6 min on 16 vCPUs (AMD EPYC).", "Our DFT code, r²SCAN single point with band energies (20 atoms, 72 k-points, bands at 4 k-points): 12 s on 4 vCPUs (AMD EPYC).", "Our DFT code, r²SCAN DFPT Γ-point phonons, permittivity and Born charges with their ground state (20 atoms, 96 k-points, further k-points of its own for the field's response): 1.8 min on 16 vCPUs (AMD EPYC).", "pydefect, finite-size charge corrections, 21 runs: 2 to 4 s each on 4 vCPUs (AMD EPYC), summing to 57 s.", "Its runs, timed or not, include those on the perfect crystal, and the semilocal search for the defect's structures."]}}